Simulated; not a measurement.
{"material": "amorphous Al₃₇Y₃₀Si₂₅La₈ oxide", "family": "silicate glasses and oxynitrides", "design": {"base": "Al", "second": "Y", "second_percent": 30, "third": "La", "third_percent": 8, "fourth": "Si", "fourth_percent": 25, "nitrogen": 0}, "nominal_atomic_percent": {"Al": 14.1, "La": 3.05, "O": 61.9, "Si": 9.52, "Y": 11.43}, "method": "One cell of this glass, which learned potentials quenched from the melt and DFT then relaxed. One cell's values scatter about the glass's. Springs kept the hot anions from pairing. So fast a quench leaves more disorder than a real glass has, and the composition may really crystallise or unmix. VASP then calculated the cells in r²SCAN+rVV10 at one k-point, without spin. A cell counts as relaxed if no force is over 0.15 eV/Å. A learned potential proposes how the ions follow a strain or a field, and directions in which it slides are pinned. That can leave one cell's modulus a fifth too high. The moduli are Voigt's averages, an upper bound. Neighbours are counted within 1.32 times the cation's usual distance to its three nearest anions, and their means are over the cations. The mean bond length averages each kind of bond's median. The formation energy is from the elements' crystals and molecules, whose runs had their own cutoff and k-meshes, with no correction. The electrons' responses are plain r²SCAN's. The spectrum is of independent electrons on a finer mesh, with the empty bands raised by HSE06's shift. Tauc's line is fitted where α is 30,000 to 200,000 per cm, and no gap is given where it ends well below the cells' lowest transitions. The index is at 633 nm, from ε∞ in a finite field, with that spectrum's dispersion.", "check_against_measurements": {"summary": "Against measurements on dense films and bulk glasses of oxides and oxynitrides, this method's mean error, and its root-mean-square error in a change, were: density 1% low and 5% (45 cases); Young's modulus 18% low and 21% (29 cases); index 1% high and 3% (34 cases); dielectric constant κ 3% low and 37% (76 cases); Tauc gap 13% low and 23% (31 cases, and 1 with no value). Over amorphous materials of all sorts, they were 1% high and 2% for 50 bond lengths, and 1% high and 13% for 53 coordination numbers. No formation energy or thermal conductivity was compared.", "properties": {"density": {"bar": "met", "least_change_taken_as_resolved": "12%"}, "Young's modulus": {"bar": "missed, with an error in a change of 21% (23% among films), against a bar of 11% and 64% for predicting no change", "least_change_taken_as_resolved": "26%"}, "refractive index": {"bar": "missed, with an error in a change of 4.1% among films, against a bar of 3.5% and 19% for predicting no change", "least_change_taken_as_resolved": "7%"}, "dielectric constant κ": {"bar": "missed, with an error in a change of 37% (45% among films), against a bar of 15% and 90% for predicting no change", "least_change_taken_as_resolved": "57%"}, "Tauc gap": {"bar": "missed, with an error in a change of 23%, against a bar of 9% and 39% for predicting no change", "least_change_taken_as_resolved": "26%"}, "mean bond length": {"bar": "missed, with an error in a change of 2.7% among films, against a bar of 2% and 22% for predicting no change", "least_change_taken_as_resolved": "4%"}, "mean coordination number": {"bar": "missed, with an error in a change of 13% (15% among films), against a bar of 10% and 69% for predicting no change", "least_change_taken_as_resolved": "17%"}}}, "atoms_in_the_cell": {"Al": 13, "La": 3, "O": 60, "Si": 9, "Y": 12}, "density_g_per_cm3": 4.124, "youngs_modulus_gpa": 109.619, "mean_coordination": 5.243, "mean_bond_length_angstrom": 2.074, "formation_energy_ev_per_atom": -3.448, "static_dielectric_constant": 11.401, "refractive_index": 1.79, "tauc_gap_ev": 6.205, "bulk_modulus_gpa": 84.843, "shear_modulus_gpa": 42.664, "electronic_dielectric_constant": 3.145, "hse06_gap_between_levels_at_gamma_ev": 5.742, "failures": [], "structure_from_the_learned_potential": {"cubic_cell_side_angstrom": 10.738, "positions_angstrom": {"Al": [[3.52, 8.257, 9.542], [9.772, 10.014, 4.794], [0.633, 3.65, 5.425], [6.335, 2.315, 2.097], [6.696, 4.578, 7.618], [9.743, 2.869, 2.64], [9.747, 4.955, 8.026], [2.447, 5.933, 10.094], [3.498, 7.862, 1.942], [7.536, 6.935, 9.065], [4.294, 0.324, 1.121], [7.985, 7.053, 1.073], [10.686, 5.431, 0.811]], "La": [[3.342, 0.807, 4.445], [0.244, 6.464, 3.797], [8.613, 1.767, 7.755]], "O": [[10.403, 8.995, 8.083], [6.636, 7.9, 4.944], [9.771, 3.99, 1.268], [3.257, 1.88, 1.171], [5.224, 3.781, 1.904], [9.613, 8.521, 5.643], [5.03, 8.847, 8.882], [4.48, 9.333, 1.433], [10.245, 9.633, 1.395], [8.727, 0.207, 9.44], [8.363, 4.365, 6.998], [8.532, 10.155, 3.573], [3.133, 7.338, 0.241], [6.686, 2.203, 0.407], [7.455, 7.994, 10.437], [7.352, 7.686, 2.584], [2.31, 9.516, 9.142], [7.907, 8.054, 7.713], [1.103, 2.557, 2.444], [0.497, 9.909, 3.85], [1.921, 10.487, 6.505], [9.98, 3.511, 4.329], [4.479, 1.635, 6.332], [9.604, 1.253, 1.97], [3.186, 2.308, 8.594], [3.741, 8.754, 6.337], [0.404, 1.229, 8.09], [10.047, 0.58, 5.92], [9.652, 3.357, 9.121], [7.773, 2.911, 2.9], [7.221, 1.882, 5.774], [4.182, 6.372, 5.586], [1.909, 10.72, 1.84], [0.919, 1.509, 10.656], [5.318, 0.891, 2.499], [1.475, 2.097, 5.686], [6.255, 0.303, 7.663], [1.809, 7.545, 5.167], [6.187, 6.144, 8.26], [10.211, 6.602, 7.284], [7.526, 10.244, 1.31], [0.744, 5.395, 9.955], [1.267, 5.494, 1.967], [3.776, 2.954, 4.069], [3.115, 4.378, 10.538], [2.825, 6.859, 8.576], [9.64, 6.708, 1.388], [8.666, 5.678, 9.391], [3.952, 8.38, 3.694], [0.42, 4.103, 7.136], [8.653, 6.078, 4.434], [1.788, 4.712, 4.633], [6.387, 5.495, 3.585], [5.87, 4.32, 6.121], [4.763, 0.548, 10.185], [5.634, 10.575, 5.036], [6.507, 3.412, 8.877], [6.856, 5.604, 0.971], [4.302, 6.163, 2.17], [1.685, 8.169, 2.256]], "Si": [[0.791, 0.885, 6.553], [5.975, 0.945, 6.171], [8.927, 10.56, 2.02], [0.884, 9.535, 2.35], [5.688, 5.331, 2.1], [3.421, 7.711, 5.081], [1.65, 1.542, 1.33], [7.322, 6.829, 3.981], [9.442, 8.027, 7.172]], "Y": [[3.791, 0.24, 8.133], [1.601, 8.201, 7.286], [1.21, 3.163, 9.132], [4.708, 2.882, 10.095], [8.081, 3.798, 10.605], [5.629, 7.79, 6.906], [7.716, 3.935, 4.851], [0.037, 10.394, 9.728], [6.755, 10.123, 9.912], [6.185, 9.547, 3.191], [2.854, 4.105, 2.406], [3.784, 4.108, 5.833]]}}, "structure_relaxed_by_dft": {"cubic_cell_side_angstrom": 10.705, "positions_angstrom": {"Al": [[3.506, 8.236, 9.519], [9.741, 9.995, 4.782], [0.631, 3.638, 5.404], [6.301, 2.297, 2.099], [6.678, 4.55, 7.598], [9.734, 2.864, 2.629], [9.73, 4.941, 8.018], [2.433, 5.917, 10.062], [3.492, 7.836, 1.93], [7.507, 6.903, 9.052], [4.256, 0.326, 1.116], [7.97, 7.042, 1.069], [10.652, 5.44, 0.794]], "La": [[3.323, 0.766, 4.424], [0.25, 6.437, 3.778], [8.577, 1.764, 7.74]], "O": [[10.363, 8.966, 8.06], [6.617, 7.871, 4.953], [9.75, 4.002, 1.273], [3.243, 1.9, 1.176], [5.206, 3.77, 1.899], [9.584, 8.496, 5.617], [5.011, 8.821, 8.852], [4.464, 9.302, 1.404], [10.217, 9.609, 1.397], [8.698, 0.214, 9.419], [8.344, 4.358, 6.979], [8.504, 10.134, 3.564], [3.103, 7.318, 0.241], [6.642, 2.16, 0.407], [7.425, 7.978, 10.407], [7.332, 7.661, 2.581], [2.294, 9.488, 9.119], [7.875, 8.002, 7.685], [1.077, 2.554, 2.453], [0.507, 9.917, 3.847], [1.913, 10.449, 6.485], [9.945, 3.496, 4.318], [4.464, 1.62, 6.305], [9.57, 1.261, 1.937], [3.193, 2.34, 8.522], [3.734, 8.738, 6.311], [0.416, 1.235, 8.075], [10.006, 0.59, 5.911], [9.634, 3.347, 9.1], [7.75, 2.905, 2.872], [7.209, 1.868, 5.747], [4.151, 6.34, 5.574], [1.925, 10.695, 1.843], [0.919, 1.514, 10.624], [5.276, 0.879, 2.497], [1.474, 2.087, 5.654], [6.243, 0.293, 7.638], [1.798, 7.55, 5.134], [6.157, 6.099, 8.267], [10.187, 6.572, 7.259], [7.492, 10.211, 1.305], [0.73, 5.396, 9.901], [1.282, 5.49, 1.93], [3.758, 2.92, 4.056], [3.095, 4.36, 10.498], [2.826, 6.836, 8.543], [9.631, 6.724, 1.387], [8.651, 5.66, 9.386], [3.956, 8.359, 3.673], [0.433, 4.086, 7.114], [8.643, 6.06, 4.428], [1.783, 4.703, 4.615], [6.371, 5.476, 3.583], [5.844, 4.296, 6.11], [4.709, 0.554, 10.142], [5.612, 10.527, 5.015], [6.524, 3.362, 8.842], [6.851, 5.584, 0.967], [4.304, 6.162, 2.151], [1.687, 8.147, 2.264]], "Si": [[0.788, 0.888, 6.538], [5.962, 0.929, 6.145], [8.892, 10.537, 2.011], [0.887, 9.513, 2.35], [5.683, 5.316, 2.093], [3.415, 7.689, 5.058], [1.64, 1.55, 1.334], [7.307, 6.81, 3.981], [9.409, 7.993, 7.144]], "Y": [[3.775, 0.234, 8.097], [1.594, 8.176, 7.257], [1.225, 3.165, 9.104], [4.701, 2.88, 10.052], [8.06, 3.75, 10.593], [5.599, 7.741, 6.899], [7.693, 3.915, 4.836], [0.039, 10.362, 9.7], [6.722, 10.108, 9.885], [6.155, 9.509, 3.176], [2.855, 4.098, 2.405], [3.754, 4.053, 5.842]]}}, "run_times": ["melt and quench on the learned potential PET-MAD-S 1.6 (with VASP's single points, to correct its pressure), 6 runs (97 to 100 atoms): 2,861 to 6,155 s each on 4 vCPUs (AMD EPYC, Intel Xeon).", "r²SCAN+rVV10 relaxation in VASP, 6 runs (97 to 100 atoms): 342 to 721 s each on 16 vCPUs (AMD EPYC, Intel Xeon).", "r²SCAN response to a field in VASP, 4 runs (97 to 100 atoms): 1,101 to 2,806 s each on 16 vCPUs (AMD EPYC, Intel Xeon).", "r²SCAN+rVV10 force constants in VASP, 4 runs (97 to 100 atoms): 496 to 695 s each on 16 vCPUs (AMD EPYC, Intel Xeon).", "r²SCAN+rVV10 elastic constants in VASP, 6 runs (97 to 100 atoms): 894 to 1,415 s each on 16 vCPUs (AMD EPYC, Intel Xeon).", "HSE06 levels in VASP, 4 runs (97 to 100 atoms): 141 to 307 s each on 16 vCPUs (AMD EPYC).", "r²SCAN optical spectrum in VASP, 4 runs (97 to 100 atoms): 783 to 1,057 s each on 16 vCPUs (AMD EPYC)."]}